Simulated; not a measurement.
{"formula": "HgCrCl2", "space_group": "C2/m", "property": "effective masses", "method": {"name": "r²SCAN+U+rVV10 without spin–orbit coupling or phonons, as the bare bands' conductivity masses, averaged over each edge's carriers at 300 K", "program": "The DFT code and BoltzTraP2 26.3.1"}, "notes": ["The layers lie in the bc plane.", "A carrier's mass is the harmonic mean over directions.", "The distance to the next band is the least at one k-point, among the states within 0.1 eV of the edge.", "The masses are averaged over magnetic domains.", "The moments are held in their order, which a real crystal may have lost at 300 K. Another order, even of nearly the same energy, can halve or double a heavy mass.", "Values are capped at 50 mₑ. A heavier mass is only rough, and the interpolation's noise can make it far too light.", "These masses can depend strongly on the U, and with the same U two codes differed by a quarter in one of our tests. Real carriers in such a crystal may hop as small polarons, which are left out.", "The remaining notes are on the crystal's structure and ground state.", "The crystal's structure is within 0.1 Å of space group Immm.", "In our tests on five chlorides and bromides, the gap in r²SCAN with a U was up to 1.5 eV too narrow.", "r²SCAN+U+rVV10 can choose the wrong magnetic order, or give one to a crystal that really has none."], "caution": "Some of these results are doubtful; see the notes after them.", "structure": {"cell": {"a": 10.773, "b": 5.841, "c": 6.766, "beta": 108.36}, "sites": [["Hg", "4i", 0.001, 0, 0.2486], ["Cr", "4i", 0.5, 0, 0.2478], ["Cl", "4i", 0.3379, 0, 0.9188], ["Cl", "4i", 0.3405, 0, 0.42]], "relaxed_in": "r²SCAN+U+rVV10 (U = 1 eV on Cr)", "starting_structure": "a calculated one from the Alexandria database"}, "values": {"electron_mass_mₑ": 11, "electron_masses_by_direction_mₑ": {"at 8° from c": 6.8, "at 8° from the normal to the bc plane": 9.9, "along b": "over 50"}, "electron_mass_within_layers_mₑ": 12, "electron_density_of_states_mass_mₑ": 11, "effective_density_of_conduction_states_at_300_K_per_cm3": 9.7e+20, "distance_to_the_next_conduction_band_of_its_spin_eV": 0.0, "hole_mass_mₑ": 1.0, "hole_masses_by_direction_mₑ": {"along b": 0.7, "along c": 0.72, "normal to the bc plane": 28}, "hole_mass_within_layers_mₑ": 0.71, "hole_density_of_states_mass_mₑ": 3.3, "effective_density_of_valence_states_at_300_K_per_cm3": 1.5e+20, "distance_to_the_next_valence_band_of_its_spin_eV": 0.17}, "ground_state": {"method": "r²SCAN+U+rVV10", "program": "dft", "energy_above_hull_meV_per_atom": 58, "magnetic_order": "antiferromagnetic"}, "notes_on_the_results": {"notes": ["Electrons: 6.85 mₑ at 8° from c, 9.87 at 8° from the normal to the bc plane and 54 along b, with a harmonic mean of 11.3. Within the layers the mass runs from 6.89 mₑ along c to 54 along b, with a harmonic mean of 12.2, or 12.1 with the heavier counted as 50. Their density-of-states mass, with all bands and valleys, is 11.4 mₑ. At the edge's own wavevector, the next band of its spin lies 0.12 eV higher. Among the states within 0.1 eV of the edge, that vertical distance falls to zero.", "The magnetic cell is twice as large as the crystal's primitive cell. That folds the bands, so the next band can be the same one, brought from another wavevector.", "The interpolation failed our checks on a uniform k-mesh of 140 points, so these masses are from one of 400, with any finer points near the band edges.", "The remaining notes are on the crystal's structure and ground state.", "The crystal's relaxation began in space group Cm with 4 atoms in the primitive cell, and didn't keep that symmetry.", "The pattern of the opposed spins is in doubt, since the order that was lowest in rougher runs seems to lack a change of structure by which the ground state gained.", "Against the structure on which the magnetic orders were first compared, the lowest one's relaxation strains the crystal by up to 19.4% and shifts atoms by up to 0.66 Å."], "on_the_method": {"known_error": "We have no test on magnets or on bands as narrow as its electrons', whose masses depend strongly on the functional and the U, and whose real carriers often hop as small polarons."}}, "run_times": {"this_property": ["r²SCAN+U+rVV10 single point with band energies, 14 runs (16 atoms, 96 k-points, spin-polarised): from 37 s (bands at 2 k-points) to 6.4 min (bands at 320 k-points) on 16 vCPUs (Intel Xeon), summing to 46 min.", "BoltzTraP2, band interpolation and Boltzmann transport (16 atoms, 10 bands, 590 irreducible k-points): 12 s on 4 vCPUs (AMD EPYC).", "BoltzTraP2, band interpolation and Boltzmann transport (16 atoms, 10 bands, 1,720 irreducible k-points): 22 s on 32 vCPUs (AMD EPYC).", "Together these used 13 vCPU-hours."]}}